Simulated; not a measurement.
{"formula": "YbThSi2O7", "space_group": "C2", "property": "electric field gradients and quadrupole couplings", "method": {"name": "r²SCAN", "program": "dft", "known_error": "In our tests on 74 crystals, 83 quadrupole couplings of various elements lay typically 10% from the measured ones, and within 25% four times in five, though small ones can be far off."}, "notes": ["The gradients are for atoms at rest. Vzz is the tensor's principal value of largest size. A coupling is the size of eQVzz/h, for the isotope's tabulated quadrupole moment Q (Stone, IAEA, INDC(NDS)-0833, 2021). A site's number counts its element's sites in the structure's order.", "Spin–orbit coupling is left out, which can move the gradients at and beside Yb and Th. In our tests it moved some heavy elements' by next to nothing, and Bi's in Bi₂Se₃ by over half.", "We haven't compared a gradient at Th with measurement, so the known error doesn't cover it.", "The remaining notes are on the crystal's structure and ground state.", "r²SCAN binds trivalent Yb too weakly, by about 0.6 eV for each Yb atom beyond its usual error, and divalent YbCl₂ by 0.4, in our tests against measurement.", "r²SCAN puts ytterbium's filled 4f states too high, so the real gap may be much wider than r²SCAN's.", "With spin–orbit coupling a gap in r²SCAN is usually too narrow, so it needn't be nearer the real one than the gap without."], "values": {"sites": {"Yb": {"Vzz_1e21_V_per_m2": null}, "Th": {"Vzz_1e21_V_per_m2": 47.8, "asymmetry": 0.66, "isotope": "229Th", "quadrupole_coupling_size_MHz": 3591, "highest_NQR_line_MHz": 1004}, "Si": {"Vzz_1e21_V_per_m2": 2.0, "asymmetry": 0.27}, "O1": {"Vzz_1e21_V_per_m2": 9.31, "asymmetry": 0.12, "Vzz_axis": "towards a neighbouring Si", "isotope": "17O", "quadrupole_coupling_size_MHz": 5.76, "highest_NQR_line_MHz": 1.72}, "O2": {"Vzz_1e21_V_per_m2": 5.16, "asymmetry": 0.5, "Vzz_axis": "towards a neighbouring Si", "isotope": "17O", "quadrupole_coupling_size_MHz": 3.19, "highest_NQR_line_MHz": 0.916}, "O3": {"Vzz_1e21_V_per_m2": 4.82, "asymmetry": 0.16, "Vzz_axis": "towards a neighbouring Si", "isotope": "17O", "quadrupole_coupling_size_MHz": 2.98, "highest_NQR_line_MHz": 0.891}, "O4": {"Vzz_1e21_V_per_m2": 4.74, "asymmetry": 0.26, "Vzz_axis": "towards a neighbouring Si", "isotope": "17O", "quadrupole_coupling_size_MHz": 2.93, "highest_NQR_line_MHz": 0.869}}}, "structure": {"cell": {"a": 7.041, "b": 9.212, "c": 4.797, "beta": 101.31}, "sites": [["Yb", "2a", 0, 0, 0], ["Th", "2a", 0, 0.6099, 0], ["Si", "4c", 0.2146, 0.3031, 0.4162], ["O", "2b", 0, 0.3063, 0.5], ["O", "4c", 0.1275, 0.8014, 0.2875], ["O", "4c", 0.2325, 0.4482, 0.2281], ["O", "4c", 0.2381, 0.1578, 0.2312]], "relaxed_in": "r²SCAN", "starting_structure": "a calculated one from the Alexandria database"}, "ground_state": {"method": "r²SCAN", "program": "dft", "energy_above_hull_meV_per_atom": 49, "magnetic_order": "none"}, "notes_on_the_results": {"notes": ["In 10²¹ V/m², Vzz comes out as +14.1 (asymmetry 0.67) at Yb. That isn't given as a value, since the f shell may be partly filled, and this calculation can't be relied on for which of its orbitals are filled.", "By Löwdin's projections, O1's p orbital along the axis of Vzz holds 1.59 electrons, and the two across it 1.82 each on average; O2's p orbital along the axis of Vzz holds 1.60 electrons, and the two across it 1.73 each on average; O3's p orbital along the axis of Vzz holds 1.61 electrons, and the two across it 1.73 each on average. These counts move charge from anions to cations, so they compare only between sites with like neighbours, and to about 0.03 electron. In our tests such counts followed large changes of a gradient, but not always those of about 10%.", "The remaining notes are on the crystal's structure and ground state.", "Spin–orbit coupling takes the ground state's density of states at the Fermi level from 0.00 to 1.24 per eV per atom."]}, "run_times": {"this_property": ["r²SCAN single point with electric field gradients (11 atoms, 288 k-points): 76 s on 4 vCPUs (Intel Xeon).", "r²SCAN single point (11 atoms, 288 k-points): 86 s on 4 vCPUs (Intel Xeon).", "Together these used 11 vCPU-minutes."]}}